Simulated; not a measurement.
{"formula": "Li3FeN2", "space_group": "Ibam", "property": "relaxed structure and formation energy", "method": {"name": "r²SCAN", "program": "dft", "known_error": "On compounds other than oxides and halides in our tests, it missed measured formation enthalpies by 0.06 eV per atom and volumes by 1.6% on average. Its competing phases and elements may have used any of our builds. Put on one zero, their energies agreed within 0.13 meV per atom in nine of ten, but about one magnetic run in fifty ended in another state."}, "notes": ["A learned potential took the relaxation's first steps, and DFT finished it. No distortion of lower symmetry was looked for, except any that an order of spins or orbitals brings, so the crystal may be unstable against one.", "The hull is built from a list of measured and predicted phases of these elements, in the same method. Most of those were relaxed by a learned potential and then loosely by DFT, which in a few left the potential's cell as it was.", "In our tests the cohesive energies of 22 transition metals missed by 0.4 eV per atom on average, and a compound carries its elements' errors in proportion.", "A label such as Li1 counts that element's sites, in the structure's order.", "The formation energy is relative to bcc Li, ferromagnetic bcc Fe and N₂ molecules.", "Its gap is called direct or indirect in the zone of the magnetic cell, which is twice as large as the crystal's primitive cell and folds its bands.", "r²SCAN can choose the wrong magnetic order, or give one to a crystal that really has none."], "caution": "Some of these results are doubtful; see the notes after them.", "structure": {"cell": {"a": 4.828, "b": 9.579, "c": 4.758}, "sites": [["Li", "4a", 0, 0, 0.25], ["Li", "8g", 0, 0.2409, 0.25], ["Fe", "4b", 0.5, 0, 0.25], ["N", "8j", 0.2253, 0.3851, 0]], "relaxed_in": "r²SCAN", "before_relaxation": {"source": "a calculated one from the Materials Project", "space_group": "C2/m", "cell": {"a": 10.619, "b": 4.754, "c": 4.819, "beta": 115.6}, "sites": [["Li", "4g", 0, 0.2494, 0], ["Li", "8j", 0.2421, 0.2484, 0.2416], ["Fe", "4h", 0, 0.2462, 0.5], ["N", "4i", 0.117, 0, 0.8434], ["N", "4i", 0.3866, 0, 0.6099]]}}, "values": {"formation_energy_eV_per_atom": -0.563, "energy_above_hull_meV_per_atom": 0, "cohesive_energy_eV_per_atom": 3.73, "band_gap_eV": 1.74, "gap_is_direct": false, "least_direct_gap_eV": 1.81, "density_g_per_cm3": 3.16, "volume_Å3_per_atom": 9.17, "magnetic_order": "antiferromagnetic", "kind_of_order_is_decided_in_this_method": true, "net_moment_μB_per_formula_unit": 0.0, "dimensions_of_bonding": 3, "is_polar": false, "nearest_neighbours_Å": {"Fe–N": 1.95, "Li–N": 2.09}, "neighbours": {"Li1": "4 N at 2.09 Å, 4 Li (2 at 2.31 and 2 at 2.38 Å) and 2 Fe at 2.41 Å [LiN₄ tetrahedron, angles 101 to 117°]", "Li2": "4 N (2 at 2.12 and 2 at 2.15 Å), 5 Li (1 at 2.31, 2 at 2.38 and 2 at 2.42 Å) and 1 Fe at 2.48 Å [LiN₄ tetrahedron, angles 99 to 112°]", "Fe": "4 N at 1.95 Å, 2 Fe at 2.38 Å and 4 Li (2 at 2.41 and 2 at 2.48 Å) [FeN₄ tetrahedron, angles 105 to 112°]", "N": "2 Fe at 1.95 Å and 6 Li (2 at 2.09, 2 at 2.12 and 2 at 2.15 Å) [NFe₂Li₆ cube]"}, "lowest_mixture_of_other_formulas": [{"formula": "Li18Fe5N12", "space_group": "P2/c", "share_of_atoms": 0.972, "formation_energy_eV_per_atom": -0.501, "structure_is_from": "the Materials Project"}, {"formula": "Fe", "share_of_atoms": 0.028}], "energy_above_that_mixture_meV_per_atom": -75}, "notes_on_the_results": {"notes": ["The crystal's relaxation began in space group C2/m with 12 atoms in the primitive cell, and ended within 0.03 Å of the higher symmetry of space group Ibam.", "Through its 4 N, Li1 shares edges with 4 Li and 2 Fe, and corners with 12 Li (Li–N–Li 103 to 170°) and 4 Fe. Through its 4 N, Li2 shares edges with 5 Li and 1 Fe, and corners with 10 Li (Li–N–Li 103 to 170°) and 6 Fe. Through its 4 N, Fe shares edges with 4 Li and 2 Fe, and corners with 16 Li.", "No other structure of this formula was found to lie lower.", "Without a U, the gap in r²SCAN of a compound with moments on an open d shell can be several times too narrow."]}, "run_times": {"relaxation_and_ground_state": ["r²SCAN single point, 3 runs (12 atoms): from 8 s (75 k-points, spin-polarised) to 10 s (384 k-points, light settings) on 4 vCPUs (AMD EPYC), summing to 28 s.", "r²SCAN single point, 23 runs (spin-polarised): from 5 s (12 atoms, 384 k-points, light settings) to 23 s (24 atoms, 224 k-points, light settings) on 16 vCPUs, summing to 4.5 min.", "r²SCAN relaxation, 6 runs (spin-polarised): from 10 s (24 atoms, 48 k-points, 6 steps) to 27 s (24 atoms, 210 k-points, 8 steps) on 16 vCPUs, summing to 1.9 min.", "r²SCAN single point with band energies, 3 runs (24 atoms, 192 k-points, spin-polarised): from 9 s (bands at 30 k-points) to 17 s (bands at 93 k-points) on 16 vCPUs, summing to 40 s.", "Together these used 1.9 vCPU-hours."]}}